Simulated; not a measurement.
{"formula": "SnGe6Se8", "space_group": "R-3", "property": "band gap under pressure", "method": {"name": "r²SCAN+rVV10, from cells of slightly less and more volume with the shape and atoms relaxed, at 0 K", "program": "dft", "known_error": "In our tests of r²SCAN on nine mostly stiff crystals without moments, the gap's dE/d ln V was on average 1.0 eV from the measured one and its dE/dP 7 meV per GPa, though a soft crystal's error per GPa can be many times that."}, "notes": ["Its molecules, chains or layers are only weakly bound to one another, so the modulus, and any slope per GPa, is rough.", "The slopes leave out spin–orbit coupling, which can change them."], "caution": "The crystal's structure or ground state is in some doubt; see the notes after the results.", "values": {"gap_slope_with_pressure_meV_per_GPa": -73.5, "gap_slope_with_log_volume_eV": 1.64, "least_direct_gap_slope_with_log_volume_eV": 2.21, "hydrostatic_bulk_modulus_GPa": 22.4}, "structure": {"cell": {"a": 9.189, "c": 15.942}, "sites": [["Sn", "3a", 0, 0, 0], ["Ge", "18f", 0.0042, 0.2418, 0.3624], ["Se", "6c", 0, 0, 0.2829], ["Se", "18f", 0.0356, 0.7709, 0.0926]], "relaxed_in": "r²SCAN+rVV10", "starting_structure": "a calculated one from the Alexandria database"}, "ground_state": {"method": "r²SCAN+rVV10", "program": "dft", "energy_above_hull_meV_per_atom": 85, "band_gap_eV": 0.57, "band_gap_with_spin_orbit_eV": 0.57, "magnetic_order": "none"}, "notes_on_the_results": {"notes": ["With 2% less and more volume (steps of 0.02 in ln V), and the shape and atoms relaxed, the pressure changes by +0.49 and −0.40 GPa, which is a bulk modulus of 22.4 GPa. Each 1% of volume changes a by 0.14% and c by 0.73%.", "The r²SCAN+rVV10 gap changes by −32 meV when squeezed and by +34 meV when stretched, so dE/d ln V is 1.64 eV and dE/dP is −73.5 meV per GPa.", "The least direct gap changes by −47 meV when squeezed and by +41 meV when stretched, so its dE/d ln V is 2.21 eV and its dE/dP is −98.6 meV per GPa.", "The remaining notes are on the crystal's structure and ground state.", "At its size, the gap in r²SCAN+rVV10 is typically 20 to 40% too narrow, by our tests, and can be under half the real one."]}, "run_times": {"this_property": ["r²SCAN+rVV10 relaxation in a fixed cell, 5 runs (15 atoms, 5×5×5 k-mesh): from 11 s (1 step) to 33 s (4 steps) on 16 vCPUs (Intel Xeon), summing to 1.9 min.", "r²SCAN+rVV10 single point with band energies, 3 runs (15 atoms, bands at 34 k-points): from 11 s to 19 s (both of those: 4×4×4 k-mesh) on 16 vCPUs (Intel Xeon), summing to 46 s.", "Together these used 43 vCPU-minutes."]}}